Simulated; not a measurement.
{"formula": "PbS", "space_group": "Fm-3m", "property": "barrier to an ion's migration", "of": {"ion": "Pb", "charge": 2, "mechanism": "vacancy", "path": "the easiest"}, "method": {"name": "r²SCAN+rVV10 in a supercell, on paths from nudged elastic bands in the learned potential PET-MAD", "program": "The DFT code, with UPET 0.3.1 and ASE 3.30 for the paths", "known_error": "For doubly charged ions in crystals without moments we have compared only four barriers with measurements, which plain r²SCAN missed by 0.1 to 0.3 eV, three of them too low."}, "notes": ["The barrier is the least energy, above the lowest form of one isolated vacancy, at which the hops that were found join into an endless path. The energy to make the vacancy, its binding to other defects, and zero-point motion are left out.", "The supercell has 54 atoms and repeats every 12.6 Å, with the crystal's lattice held. The vacancy is made by removing Pb²⁺, against a uniform background charge, so no polaron goes with it.", "The potential's own values and the size corrections come from structures that the learned potential PET-MAD relaxed and DFT didn't. The potential was trained on r²SCAN, and has no notion of charge.", "Each energy has its own size correction, for the strain between the defect and its periodic copies, which the potential finds in a cell of 324 atoms. By a sum over point charges, the charge's interaction with its copies makes the barrier too high by about 0.7 eV divided by the static permittivity, which wasn't calculated.", "Fixed settings of the search for hops, unless a run says otherwise: BFGS relaxes the defect's forms to 0.015 eV/Å or for 150 steps, whichever comes first. A band starts with 5 to 9 images between its ends, and has springs of 1 eV/Å² and the improved tangent. FIRE moves it to 0.3 eV/Å or for 25 steps, and then, with its top image climbing and looser limits for the others, to 0.04 eV/Å or for 80 steps. A band that passes a resting place is split there. A top image that hasn't settled is then moved on its own, by BFGS. A hop is given up if its ends relax to other places, if over 0.12 eV/Å is left on its top image, or if an atom jumps over 2.2 Å between images. In a larger cell BFGS relaxes each form and saddle to 0.01 eV/Å or for 110 steps, with a saddle kept from moving along its band. Any band still running 120 minutes into the search is stopped, and so is any relaxation at 180 minutes.", "Fixed settings of DFT's correction of a hop: it takes up to 10 quasi-Newton steps, which start from the potential's force constants and move no atom over 0.2 Å. They end once the next is predicted to change the energy by under 0.02 eV, or 0.06 after the last that is allowed, and that change is added. A saddle whose first forces reach 0.15 eV/Å (rms) is also tested by a step off it.", "The values leave out spin–orbit coupling.", "The remaining notes are on the crystal's structure and ground state.", "The ground state's two gaps alone don't show whether spin–orbit coupling has inverted the bands.", "Without spin–orbit coupling, the gap in r²SCAN+rVV10 of a compound of Pb, Bi or Po can be far wider than the real one, as it is in PbTe and Bi₂Te₃.", "With spin–orbit coupling a gap in r²SCAN+rVV10 is usually too narrow, unless the bands are inverted, so it needn't be nearer the real one than the gap without."], "caution": "Some of these results are doubtful; see the notes after them.", "structure": {"cell": {"a": 5.941}, "sites": [["Pb", "4a", 0, 0, 0], ["S", "4b", 0.5, 0.5, 0.5]], "relaxed_in": "r²SCAN+rVV10", "starting_structure": "a measured one from the Crystallography Open Database"}, "values": {"barrier_eV": 1.8, "path_crosses_the_crystal": "in all three directions", "hops_calculated_in_DFT": [{"between": "two Pb sites", "length_Å": 4.2, "direction": "along ⟨110⟩", "saddle_above_the_lowest_form_eV": 1.8}], "neighbours_of_the_moving_ion": {"at_the_limiting_saddle": "4 S at 2.69 to 2.95 Å and 2 Pb at 3.31 Å", "nearest_other_atom_there": "S at 4.32 Å", "nearest_S_there_had_they_not_moved": "2.25 to 3.02 Å", "nearest_S_when_it_is_on_its_lattice_site": "6 at 2.97 Å"}, "size_correction_in_the_barrier_eV": 0.02, "by_the_learned_potential_alone": {"barrier_eV": 1.49, "energies_along_the_limiting_hop_without_size_correction_eV": [0.0, 0.25, 0.93, 1.45, 1.47, 1.44, 0.96, 0.27, 0.0], "limiting_hop_bows_by_Å": 0.8}}, "ground_state": {"method": "r²SCAN+rVV10", "program": "dft", "energy_above_hull_meV_per_atom": 0, "magnetic_order": "none"}, "notes_on_the_results": {"notes": ["On the potential's vacancy and saddle, r²SCAN+rVV10 found forces of 0.09 eV/Å (rms). Relaxing them in r²SCAN+rVV10 moved atoms by up to 0.08 Å. That took 1 step for the vacancy and 1 step for the saddle.", "To the potential this lattice is squeezed, with a mean pressure of 1.2 GPa, which can shift its own values.", "In the supercell the potential has 1.47 eV for the saddle that limits its own easiest path, and on the same structures, with no atom moved, a second potential, PET-OMat, has 1.42 eV.", "The search follows a limited number of forms and hops, and can miss a lower path. Of 2 candidate hops, 1 was followed to a saddle."]}, "run_times": {"this_property": ["The learned potential PET-MAD, relaxations and nudged elastic bands for a vacancy's hops (53 atoms, at least 1 path, minima and saddles relaxed again with 323 atoms): 83 s on 16 vCPUs (AMD EPYC).", "The learned potential PET-MAD, finite-difference Hessian to precondition DFT's steps, 2 runs (53 atoms): 42 s each on 4 vCPUs (AMD EPYC).", "r²SCAN+rVV10 single point, 2 runs (53 atoms, 4 k-points, charged cell): 82 to 87 s each on 4 vCPUs (Intel Xeon).", "r²SCAN+rVV10 single point, 2 runs (53 atoms, 4 k-points, charged cell): 52 s to 1.9 min each on 16 vCPUs (Intel Xeon).", "Together these used 84 vCPU-minutes."]}}